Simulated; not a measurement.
{"formula": "SnSi2O6", "space_group": "C2/c", "property": "effective masses", "method": {"name": "r²SCAN without spin–orbit coupling or phonons, as the bare bands' conductivity masses, averaged over each edge's carriers at 300 K", "program": "The DFT code and BoltzTraP2 26.3.1"}, "notes": ["A carrier's mass is the harmonic mean over directions.", "The distance to the next band is the least at one k-point, among the states within 0.1 eV of the edge.", "Coordinates of k are in the reciprocal axes of the conventional cell.", "The remaining notes are on the crystal's structure and ground state.", "The gap in r²SCAN is typically 20 to 30% too narrow, by our tests."], "caution": "Some of these results are doubtful; see the notes after them.", "structure": {"cell": {"a": 9.703, "b": 8.918, "c": 5.355, "beta": 109.59}, "sites": [["Sn", "4e", 0, 0.1085, 0.25], ["Si", "8f", 0.1982, 0.4163, 0.2387], ["O", "8f", 0.1195, 0.0689, 0.6461], ["O", "8f", 0.143, 0.4935, 0.4618], ["O", "8f", 0.1474, 0.2452, 0.1975]], "relaxed_in": "r²SCAN", "starting_structure": "a calculated one from the Materials Project"}, "values": {"electron_mass_mₑ": 0.51, "electron_masses_by_direction_mₑ": {"at 3° from a": 0.45, "along b": 0.5, "at 3° from the normal to the ab plane": 0.58}, "electron_density_of_states_mass_mₑ": 0.5, "effective_density_of_conduction_states_at_300_K_per_cm3": 8.8e+18, "conduction_bottom_at": "Γ", "distance_to_the_next_conduction_band_eV": 2.06, "hole_mass_mₑ": 4.8, "hole_masses_by_direction_mₑ": {"at 3° from c": 1.9, "along b": 17, "at 3° from the normal to the bc plane": 32}, "hole_density_of_states_mass_mₑ": 8.9, "effective_density_of_valence_states_at_300_K_per_cm3": 6.7e+20, "valence_top_at": "near k = (0, 0.75, 0)", "distance_to_the_next_valence_band_eV": 0.0}, "ground_state": {"method": "r²SCAN", "program": "dft", "energy_above_hull_meV_per_atom": 52, "magnetic_order": "none"}, "notes_on_the_results": {"on_the_method": {"known_error": "We have no test on bands as narrow as its holes', whose masses depend strongly on the functional, and whose real carriers often hop as small polarons, while in our tests the electrons' masses of 12 semiconductors were 8% off HSE06's."}}, "run_times": {"this_property": ["r²SCAN single point with band energies, 5 runs (18 atoms, 45 k-points): from 7 s (bands at 84 k-points) to 18 s (bands at 320 k-points) on 16 vCPUs (AMD EPYC), summing to 67 s.", "r²SCAN single point with band energies (18 atoms, 45 k-points, bands at 1 k-point): 6 s on 4 vCPUs (AMD EPYC).", "BoltzTraP2, band interpolation and Boltzmann transport (18 atoms, 5 bands, 482 irreducible k-points): 8 s on 4 vCPUs (AMD EPYC).", "Together these used 19 vCPU-minutes."]}}